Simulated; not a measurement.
{"formula": "BaSrAg2Bi2", "space_group": "P-3m1", "property": "band gap", "method": {"name": "HSE06, without phonons or spin–orbit coupling, but for the values that name the coupling", "program": "dft", "known_error": "In our tests HSE06 closed several narrow gaps, of up to 0.3 eV, and an optical one of 0.75 eV. A zero can also be false where the real crystal has a lower symmetry."}, "caution": "The crystal's structure or ground state is in some doubt; see the notes after the results.", "values": {"band_gap_eV": 0.0, "band_gap_with_spin_orbit_eV": 0.0}, "structure": {"cell": {"a": 4.919, "c": 8.874}, "sites": [["Ba", "1a", 0, 0, 0], ["Sr", "1b", 0, 0, 0.5], ["Ag", "2d", "1/3", "2/3", 0.2754], ["Bi", "2d", "1/3", "2/3", 0.7428]], "relaxed_in": "r²SCAN+rVV10", "starting_structure": "a calculated one from the Alexandria database"}, "ground_state": {"method": "r²SCAN+rVV10", "program": "dft", "energy_above_hull_meV_per_atom": 0, "band_gap_eV": 0.0, "band_gap_with_spin_orbit_eV": 0.0, "magnetic_order": "none"}, "notes_on_the_results": {"notes": ["The bands touch, cross or nearly do, so any gap is under 0.05 eV.", "The band edges aren't followed once the gap has closed, so how far the bands overlap or have crossed is unknown.", "When HSE06 is made self-consistent with spin–orbit coupling, any gap is still under 0.05 eV.", "The remaining notes are on the crystal's structure and ground state.", "The ground state's bands, in r²SCAN+rVV10, touch or overlap only slightly, and that functional can close a real gap."]}, "run_times": {"this_property": ["HSE06 single point with band energies (6 atoms, 108 k-points, bands at 4 k-points): 24 s on 16 vCPUs (AMD EPYC).", "HSE06+SOC single point with band energies (6 atoms, 108 k-points, bands at 2 k-points): 3.8 min on 16 vCPUs (AMD EPYC).", "Together these used 66 vCPU-minutes."]}}